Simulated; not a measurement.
{"step": "CCCC* → 2 C2*", "face": "Ir(211)", "about": "Part of a survey of atoms and small clusters of C, B, Si and P, some with N or O, which a precursor or co-reactant might leave in the thermal atomic layer deposition of Ir on itself. The slab was cut from the crystal at rev-vdW-DF2's lattice (a = 3.859 Å), and is 8.5 Å thick, with its lowest 50% of atoms held. It has (111) terraces three atoms wide, between (100) steps. In rev-vdW-DF2's tests of this slab with Cl, CO and an adatom, a finer k-mesh than the energies' moved an energy of adsorption by up to 0.008 eV (0.4%), a wider cell (where the site was the same) by 0.009 eV (0.5%), and more held layers by 0.02 eV (1.2%), where the percentages are of those energies' mean size.", "method": "Plane-wave PAW DFT in our DFT code. rev-vdW-DF2 made the structures and vibrations, from starts that learned potentials proposed, and r²SCAN+rVV10, optB88-vdW and RPBE are single points on those structures. optB88-vdW is close kin to rev-vdW-DF2, so their agreement shows little, and RPBE has no dispersion, so it binds large fragments too weakly. A star marks what is adsorbed. Each fragment is alone in its cell on a clean face, where a film that grows is crowded and rough. Energies are electronic, with no zero-point energy unless they say so. The slab is Ir72, with its lowest 36 atoms held, in a cell of 1.09 nm² by 22.5 Å, with a dipole correction. Its k-mesh is 2×2 shifted for structures and 3×3 shifted for energies, which are extrapolated from a Gaussian smearing of 0.2 eV. Each energy had a search for lower electronic states. rev-vdW-DF2's also tested for a magnet, and the other methods have spin only where it found one. Wavenumbers are with the slab held still, so by the reduced mass the stretch of a bond to one of its atoms is too low, by up to about half where that atom is much the lighter. Reactants and products are each at their lowest found, and apart, from runs that aren't among those timed here. Atoms count as bonded within 1.22 times the sum of their covalent radii plus 0.1 Å, and hollows of different stacking aren't told apart.", "search": "The learned potential PET-MAD began 18 scans and 40 guesses with the bonds half made, and refined the lowest, which it also tried at 24 other places. Another learned potential climbed from 32 copies of the lowest tops. DFT tried 3 of the lowest paths, and a lower one may exist. Moves between sites and conformers are taken to be faster than the step. One calculator jumped between all these structures, which is the likely cause of any warning on its trajectory's energy.", "known_errors": ["Against 15 barriers of small molecules on Ru, Rh, Ir and NiAl, derived from measurements (three are those of functionals that match molecular beams, one of them RPBE), the mean absolute error was 0.41 eV (46% of the mean size) in rev-vdW-DF2, 0.50 (55%) in r²SCAN+rVV10, 0.35 (39%) in optB88-vdW and 0.16 (18%) in RPBE. On average rev-vdW-DF2 put the 7 from the gas 0.56 eV (77%) too low, the 5 splittings on the surface 0.29 eV (31%) too low and the 3 recombinations 0.28 eV (22%) too high. In rev-vdW-DF2, 29 differences between them of over 0.2 eV (0.87 on average) were 58% off, and 86% had the right sign. So rev-vdW-DF2 missed our pass mark (0.2 eV and 25%, with differences under 50% off and 85% right in sign). RPBE met it. Trends between faces are barely tested. No measured case had a halogen, a precursor or a large ligand, or was on Mo or a silicide.", "No measured case had B, Si, P, a bare cluster or a C–C scission, and the error in an energy of formation grows with each atom.", "A random 162 steps were searched again on PET-MAD alone, about three times as hard and from another seed. In rev-vdW-DF2 its top was over 0.1 eV lower (about 14% of a typical barrier) in 24, and that much higher in 11. Only 10 of the lower ones were converged saddles that lead to the products, and those were at most 0.5 eV lower.", "As a test of the program alone, VASP made r²SCAN+rVV10 single points on the same structures for 1099 steps of smaller fragments without spin. Its barriers differed from our DFT code's by a mean 0.004 eV (0.6% of their mean size), and by at most 0.03."], "outcome": "The top is a saddle that was converged on DFT's forces, with a negative curvature along its mode. DFT relaxations from its two sides gave the structures before and after it. Those could stop at 0.05 eV/Å, so either may be a shelf and no true minimum.", "top_above_the_reactants_eV": {"rev-vdW-DF2": 0.73, "r²SCAN+rVV10": 0.72, "optB88-vdW": 0.72, "RPBE": 0.75, "range": "0.03 eV, 4% of their mean size (0.01 eV without RPBE)"}, "reaction_energy_eV": {"rev-vdW-DF2": -0.97, "r²SCAN+rVV10": -1.16, "optB88-vdW": -1.0, "RPBE": -1.01, "range": "0.19 eV, 18% of their mean size (0.19 eV without RPBE)", "signs": "agree"}, "rates": {"about": "By transition-state theory, at kT/h over the highest in free energy of the top and the two sides, with no tunnelling, diffusion or count of equivalent paths. Where two fragments meet, a constant is per site, and is to be multiplied by both coverages. The adsorbate's atoms vibrate harmonically on a rigid slab, with imaginary modes and those under 50 cm⁻¹ raised to that, which understates the entropy of what is loosely bound.", "°C": [200, 300, 400], "forward": {"rev-vdW-DF2_zero_point_change_to_the_top_eV": -0.06, "rev-vdW-DF2_prefactor_over_the_top_at_300_°C_per_s": "1.1e+13", "log10_rate_constant_per_s": {"rev-vdW-DF2": [5.8, 7.1, 8.1], "r²SCAN+rVV10": [6.0, 7.3, 8.2], "optB88-vdW": [6.0, 7.3, 8.2], "RPBE": [5.6, 7.0, 7.9], "range": [0.4, 0.3, 0.3], "range_without_RPBE": [0.2, 0.2, 0.1]}}, "backward": {"rev-vdW-DF2_zero_point_change_to_the_top_eV": -0.04, "rev-vdW-DF2_prefactor_over_the_top_at_300_°C_per_s": "1.2e+13", "log10_rate_constant_per_s": {"rev-vdW-DF2": [-4.7, -1.5, 0.7], "r²SCAN+rVV10": [-6.5, -3.0, -0.6], "optB88-vdW": [-4.8, -1.7, 0.6], "RPBE": [-5.3, -2.1, 0.2], "range": [1.8, 1.5, 1.3], "range_without_RPBE": [1.8, 1.5, 1.3]}}}, "in_rev-vdW-DF2": {"apart": {"CCCC*": "C to 4 Ir; C to 2 Ir (×3)", "C2*": "C to 2 Ir; C to 3 Ir"}, "along_the_path": {"before": {"eV_against_the_top_on_the_structures_mesh": -0.72, "parting_C2–C3_Å": 1.49, "bonded": "C to 4 Ir (×2); C to 2 Ir (×2)"}, "top": {"eV_against_the_top_on_the_structures_mesh": 0.0, "parting_C2–C3_Å": 2.03, "bonded": "C to 2 Ir (×4)"}, "after": {"eV_against_the_top_on_the_structures_mesh": -1.16, "parting_C2–C3_Å": 2.93, "bonded": "C to 2 Ir (×2); C to 3 Ir (×2)"}}, "at_the_top": {"bonds_to_the_slab_Å": {"C1–Ir(s)": [1.99, 2.06], "C2–Ir(s)": [2.02, 2.13], "C3–Ir(s)": [2.02, 2.14], "C4–Ir(s)": [1.99, 2.06]}, "own_bonds_Å": {"C1–C2": 1.4, "C3–C4": 1.4}, "bader_charge_e": -1.18, "bader_charges_e": {"C1": -0.32, "C2": -0.28, "C3": -0.28, "C4": -0.32}, "work_function_eV": {"clean": 5.53, "with_it": 5.61}, "d_band_centre_of_the_bonded_atoms_when_clean_eV": -2.08, "largest_move_of_a_slab_atom_Å": 0.15, "wavenumbers_cm-1": "578i 227 305 324 425 440 447 476 577 609 1143 1147", "structure_Å": "C1 0.00 0.00 0.56; C2 1.16 0.78 0.39; C3 2.73 -0.50 0.39; C4 2.20 -1.79 0.56; Ir(s) -1.91 -0.27 0.06; Ir(s) 0.20 -2.00 0.09; Ir(s) 1.64 -0.23 -1.43; Ir(s) 1.94 2.37 -0.58; Ir(s) 4.13 0.58 -0.58; Ir(s) 2.31 -3.72 0.06"}}, "run_times": ["a search for a fragment's poses with the learned potential PET-MAD (76 atoms): 394 s on 16 vCPUs (AMD EPYC).", "a search for a step's saddles with the learned potential PET-MAD (76 atoms): 426 s on 16 vCPUs (Intel Xeon).", "rev-vdW-DF2 search for a saddle and its ends in our DFT code, with the learned potential PET-MAD choosing the steps, 2 runs (76 atoms): 806 to 1,032 s each on 16 vCPUs (Intel Xeon).", "rev-vdW-DF2 relaxation of a slab in our DFT code (72 atoms): 37 s on 16 vCPUs (AMD EPYC).", "rev-vdW-DF2 single point on a slab in our DFT code, with a search for lower electronic states, 3 runs (72 to 76 atoms): 26 to 394 s each on 16 vCPUs (AMD EPYC, Intel Xeon).", "r²SCAN+rVV10 single point on a slab in our DFT code, with a search for lower electronic states, 2 runs (72 to 76 atoms): 165 to 171 s each on 16 vCPUs (AMD EPYC).", "optB88-vdW single point on a slab in our DFT code, with a search for lower electronic states, 2 runs (72 to 76 atoms): 40 to 88 s each on 16 vCPUs (AMD EPYC, Intel Xeon).", "RPBE single point on a slab in our DFT code, with a search for lower electronic states, 2 runs (72 to 76 atoms): 47 to 52 s each on 16 vCPUs (AMD EPYC, Intel Xeon).", "searches for saddles and their ends with a learned potential, and not DFT (76 atoms): 8 s on one shared H100.", "rev-vdW-DF2 force constants of an adsorbate by finite differences in our DFT code (76 atoms): 374 s on 16 vCPUs (AMD EPYC)."]}